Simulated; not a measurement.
{"fragment": "H", "formula": "H", "covered_by": "Br*, 8 in the cell, or 7.2 a nm²", "face": "Mo(321)", "about": "Part of a network of reactions for the thermal atomic layer deposition of Mo on itself. The slab was cut from the crystal at rev-vdW-DF2's lattice (a = 3.149 Å), and is 8.2 Å thick, with its lowest 45% of atoms held. It has narrow (110) terraces, between close-packed steps. In rev-vdW-DF2's tests of this slab with Cl, CO and an adatom, a finer k-mesh than the energies' moved an energy of adsorption by up to 0.02 eV (0.9%), a wider cell (where the site was the same) by 0.010 eV (0.5%), and more held layers by 0.007 eV (0.4%), where the percentages are of those energies' mean size.", "method": "Plane-wave PAW DFT in our DFT code. rev-vdW-DF2 made the structures and vibrations, from starts that learned potentials proposed, and r²SCAN+rVV10, optB88-vdW and RPBE are single points on those structures. optB88-vdW is close kin to rev-vdW-DF2, so their agreement shows little. RPBE has no dispersion, so it binds large fragments too weakly, to the slab and to each other. A star marks what is adsorbed. Energies are electronic, with no zero-point energy unless they say so. PET-MAD ran with D3 dispersion. The slab is Mo66, with its lowest 30 atoms held, in a cell of 1.11 nm² by 25 Å, with a dipole correction. Its k-mesh is 2×2 shifted for structures and 3×3 for energies, which are extrapolated from a Gaussian smearing of 0.2 eV. Each energy had a search for lower electronic states. rev-vdW-DF2's also tested for a magnet, and the other methods have spin only where it found one. In a bond or a structure the slab's atoms are marked (s) and the layer's (l), and z is from the slab's highest atom under the layer alone. Atoms count as bonded within 1.22 times the sum of their covalent radii plus 0.1 Å, and hollows of different stacking aren't told apart. Wavenumbers are with the slab held still, so by the reduced mass the stretch of a bond to one of its atoms is too low, by up to about half where that atom is much the lighter. The layer is held still too, so the stretch of a heavy atom's bond to one of its light atoms can be several times too low. The layer's copies are spectators, and whatever the equation names is added to them. Every structure has that same count, which stay whole on the slab but are arranged anew, and its energy is taken against the layer alone, as its own search arranged it, which needn't be the lowest way. What is added can squeeze the spectators into the rest of a small cell, which can cost more than on a wide face at this coverage. Only a metal atom that is added, bare or in a complex, may bond to spectators, and not if one of its ligands is their like. Any other bond to one counts as another species, and so as another step. Whether such a layer would form, or last at a process's temperature, isn't tested here.", "the_layer_alone_in_rev-vdW-DF2": {"copies_by_their_bonds": {"Br to 3 Mo": 5, "Br to 2 Mo": 3}}, "known_errors": ["Against 9 binding energies of H, O and small molecules on Ru, Rh and Ir, derived from measurements, the mean absolute error was 0.33 eV (29% of the mean size) in rev-vdW-DF2, 0.49 (43%) in r²SCAN+rVV10, 0.33 (29%) in optB88-vdW and 0.29 (25%) in RPBE. In rev-vdW-DF2, all of them were too strong. RPBE's error is mostly that of NH₃ and two alkanes, which it binds too weakly or not at all. In rev-vdW-DF2, 7 differences between them of over 0.2 eV (0.61 on average) were 25% off, and 100% had the right sign. So rev-vdW-DF2 missed our pass mark (0.2 eV and 25%, with differences under 50% off and 85% right in sign). Trends between faces are barely tested. No measured case had a halogen, a precursor or a large ligand, or was on Mo or a compound.", "That check is of clean faces. Among spectators only two values were checked, water's binding among O on Ru and CO's barrier to burning among O on Rh (with 0.44 of a layer, against the measured 0.5), and the mean absolute error was 0.18 eV (20% of the mean size) in rev-vdW-DF2, 0.33 (37%) in r²SCAN+rVV10, 0.18 (21%) in optB88-vdW and 0.27 (30%) in RPBE. These are too few for a pass.", "A lower arrangement may exist. A fragment that is no step's reactant has seldom had such a start.", "Of 161 random states and tops on covered faces, a search twice as long from another seed found one lower by over 0.1 eV for 29 (18%), by 1.12 eV at most, and only a higher one for 25. It found one for 1 of the 2 that had none.", "In 14 random cases with no spin in the narrower cells, VASP's r²SCAN+rVV10 gave the saddles' heights over their two ends within 0.008 eV of this program's on average (1.0% of their mean size), and 0.04 eV at worst."], "search": "The learned potential PET-MAD relaxed 68 starts, and then 32 changes to the lowest. Some were set aside, as it bonded to a spectator (6 starts). Another learned potential relaxed the lowest again. DFT relaxed 5 of the proposed structures.", "reaction": "0.5 H2(g) → H*", "its_energy_eV": {"covered": {"rev-vdW-DF2": -0.74, "r²SCAN+rVV10": -0.86, "optB88-vdW": -0.71, "RPBE": -0.61, "range": "0.25 eV, 34% of their mean size (0.15 eV without RPBE)", "signs": "agree"}, "clean": {"rev-vdW-DF2": -0.77, "r²SCAN+rVV10": -0.9, "optB88-vdW": -0.75, "RPBE": -0.69}}, "rise_from_the_clean_face_eV": {"rev-vdW-DF2": 0.03, "r²SCAN+rVV10": 0.04, "optB88-vdW": 0.04, "RPBE": 0.08, "range": "0.05 eV, of values near zero (0.01 eV without RPBE)", "signs": "too near zero to tell"}, "in_rev-vdW-DF2": {"bonded": "H to 3 Mo", "bonded_on_the_clean_face": "H to 2 Mo", "bonds_to_the_slab_Å": {"H1–Mo(s)": [1.94, 1.98, 2.0]}, "bader_charge_e": -0.43, "work_function_eV": {"the_layer_alone": 4.8, "with_it": 4.81}, "wavenumbers_cm-1": "847 1000 1132", "to_the_nearest_spectators_Å": ["H1–Br(l) 3.23", "H1–Br(l) 3.28", "H1–Br(l) 4.15"], "structure_Å": "H1 0.00 0.00 -0.12; Mo(s) -1.18 -0.69 -1.55; Mo(s) -0.16 1.78 -0.88; Mo(s) 1.86 -0.12 -0.85; Br(l) 2.64 0.25 1.73; Br(l) -0.92 2.70 1.50; Br(l) -3.60 0.33 1.92"}, "run_times": ["a search for a fragment's layers with the learned potential PET-MAD (80 atoms): 1,200 s on 16 vCPUs (AMD EPYC).", "anneals by molecular dynamics, and relaxations with a learned potential, and not DFT (74 atoms): 99 s on one shared H100.", "relaxations with a learned potential, and not DFT, 2 runs (74 to 75 atoms): 1 s each on one shared H100.", "rev-vdW-DF2 relaxation of a slab in our DFT code, 9 runs (74 to 75 atoms): 63 to 148 s each on 16 vCPUs (AMD EPYC, Intel Xeon).", "rev-vdW-DF2 single point on a slab in our DFT code, with a search for lower electronic states, 3 runs (74 to 75 atoms): 50 to 566 s each on 16 vCPUs (AMD EPYC, Intel Xeon).", "a search for a fragment's poses with the learned potential PET-MAD (67 atoms): 62 s on 16 vCPUs (AMD EPYC).", "a search for a fragment's poses among spectators with the learned potential PET-MAD (75 atoms): 150 s on 16 vCPUs (AMD EPYC).", "r²SCAN+rVV10 single point on a slab in our DFT code, with a search for lower electronic states, 2 runs (74 to 75 atoms): 124 to 234 s each on 16 vCPUs (AMD EPYC).", "optB88-vdW single point on a slab in our DFT code, with a search for lower electronic states, 2 runs (74 to 75 atoms): 56 to 78 s each on 16 vCPUs (AMD EPYC).", "RPBE single point on a slab in our DFT code, with a search for lower electronic states, 2 runs (74 to 75 atoms): 49 to 71 s each on 16 vCPUs (AMD EPYC).", "rev-vdW-DF2 force constants of an adsorbate by finite differences in our DFT code (75 atoms): 143 s on 16 vCPUs (Intel Xeon)."]}